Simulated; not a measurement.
{"formula": "W6MoCr", "space_group": "Cmmm", "property": "relaxed structure and formation energy", "method": {"name": "r²SCAN", "program": "dft", "known_error": "On magnetic metals in our tests, it missed measured formation enthalpies by 0.08 eV per atom and volumes by 2% on average. Its competing phases and elements may have used any of our builds. Put on one zero, their energies agreed within 0.13 meV per atom in nine of ten, but about one magnetic run in fifty ended in another state."}, "notes": ["A learned potential took the relaxation's first steps, and DFT finished it. No distortion of lower symmetry was looked for, except any that an order of spins or orbitals brings, so the crystal may be unstable against one.", "The hull is built from a list of measured and predicted phases of these elements, in the same method. Most of those were relaxed by a learned potential and then loosely by DFT, which in a few left the potential's cell as it was.", "In our tests the cohesive energies of 22 transition metals missed by 0.4 eV per atom on average, and a compound carries its elements' errors in proportion.", "The states at the Fermi level are averaged over about 0.1 eV.", "A label such as W1 counts that element's sites, in the structure's order.", "The formation energy is relative to bcc W, bcc Mo and antiferromagnetic bcc Cr.", "Our list of phases has no other structure of this formula, so none was compared.", "r²SCAN puts the magnetic metals Cr, Fe and Co too low in energy beside many of their compounds, so one that has been made can seem unstable, most of all where that element is among its competing phases. In our tests, the formation energies of CoSb, Co₂P, Zr₂Co, HfCo₂, FeGe, FeSi and Cr₃Si lay about 0.1 to 0.2 eV per atom above measured ones, but those of Pt's alloys with Cr or Fe (CrPt₃, FePt, FePt₃ and Fe₃Pt) lay about as far below."], "caution": "Some of these results are doubtful; see the notes after them.", "structure": {"cell": {"a": 6.266, "b": 8.87, "c": 4.431}, "sites": [["W", "4e", 0.25, 0.25, 0], ["W", "4h", 0.2538, 0, 0.5], ["W", "4j", 0, 0.2513, 0.5], ["Mo", "2a", 0, 0, 0], ["Cr", "2b", 0.5, 0, 0]], "relaxed_in": "r²SCAN", "before_relaxation": {"source": "a calculated one from the Alexandria database", "space_group": "Cmmm", "cell": {"a": 6.318, "b": 8.899, "c": 4.457}, "sites": [["W", "4e", 0.25, 0.25, 0], ["W", "4h", 0.2539, 0, 0.5], ["W", "4j", 0, 0.251, 0.5], ["Mo", "2a", 0, 0, 0], ["Cr", "2b", 0.5, 0, 0]]}}, "values": {"formation_energy_eV_per_atom": 0.07, "energy_above_hull_meV_per_atom": 72, "cohesive_energy_eV_per_atom": 7.05, "band_gap_eV": 0.0, "states_at_fermi_level_per_eV_per_atom": 0.41, "unenhanced_sommerfeld_coefficient_mJ_per_K2_per_mol_of_atoms": 0.96, "density_g_per_cm3": 16.87, "volume_Å3_per_atom": 15.39, "magnetic_order": "ferromagnetic", "kind_of_order_is_decided_in_this_method": false, "net_moment_μB_per_formula_unit": 0.26, "dimensions_of_bonding": 3, "is_polar": false, "nearest_neighbours_Å": {"W–W": 2.69, "W–Cr": 2.7, "W–Mo": 2.72}, "neighbours": {"W1": "10 W (4 at 2.71 and 6 at 3.13 Å), 2 Mo at 2.72 Å and 2 Cr at 2.72 Å", "W2": "10 W (4 at 2.69 to 2.74 and 6 at 3.09 to 3.18 Å), 2 Cr at 2.70 Å and 2 Mo at 2.73 Å", "W3": "10 W (8 at 2.69 to 2.74 and 2 at 3.13 Å), 2 Cr at 3.13 Å and 2 Mo at 3.14 Å", "Mo": "12 W (4 at 2.72, 4 at 2.73 and 4 at 3.14 Å) and 2 Cr at 3.13 Å", "Cr": "12 W (4 at 2.70, 4 at 2.72 and 4 at 3.13 Å) and 2 Mo at 3.13 Å"}, "lowest_mixture_of_other_formulas": [{"formula": "W7Mo", "space_group": "R-3m", "share_of_atoms": 0.833, "formation_energy_eV_per_atom": -0.003, "structure_is_from": "Alexandria"}, {"formula": "Cr", "share_of_atoms": 0.125}, {"formula": "WMo", "space_group": "Pm-3m", "share_of_atoms": 0.042, "formation_energy_eV_per_atom": -0.008, "structure_is_from": "OQMD"}], "energy_above_that_mixture_meV_per_atom": 72}, "notes_on_the_results": {"notes": ["The magnetic order is undecided, since the lowest states are too close to rank with confidence. DFT often gives a metal weak moments that the real one lacks, so this one's may not be real.", "Its bands and formation energy have no values with spin–orbit coupling, since the further runs for that didn't find the crystal's magnetic state again. Those runs have no gap, with the coupling or without it."]}, "run_times": {"relaxation_and_ground_state": ["The learned potential PET-OMat, first guess at the structure, which DFT may not use (8 atoms): 14 s on 4 vCPUs (Intel Xeon).", "r²SCAN single point, 12 runs: from 8 s (8 atoms, 240 k-points, light settings) to 36 s (16 atoms, 120 k-points, spin-polarised, light settings) on 4 vCPUs, summing to 4.0 min.", "r²SCAN single point, 11 runs (spin-polarised): from 9 s (16 atoms, 108 k-points, light settings) to 32 s (32 atoms, 60 k-points, light settings) on 16 vCPUs (AMD EPYC), summing to 2.6 min.", "r²SCAN relaxation, 9 runs: from 15 s (8 atoms, 720 k-points, 5 steps) to 79 s (16 atoms, 144 k-points, spin-polarised, 11 steps) on 16 vCPUs, summing to 4.5 min.", "r²SCAN single point, 2 runs (8 atoms, 216 k-points, spin-polarised, light settings): 29 to 37 s each on 4 vCPUs (AMD EPYC).", "r²SCAN single point, 6 runs (16 atoms, spin-polarised, light settings): from 27 s (128 k-points) to 76 s (108 k-points) on 16 vCPUs (AMD EPYC), summing to 4.6 min.", "r²SCAN single point with band energies (8 atoms, 720 k-points, bands at 283 k-points, spin-polarised): 17 s on 16 vCPUs (AMD EPYC).", "r²SCAN single point with density of states, 2 runs (8 atoms, 216 k-points, 1,728-point k-mesh for the density of states, spin-polarised): 11 to 12 s each on 16 vCPUs (AMD EPYC).", "r²SCAN+SOC single point with density of states (8 atoms, 216 k-points, 1,728-point k-mesh for the density of states): 52 s on 16 vCPUs (AMD EPYC).", "Together these used 3.9 vCPU-hours."]}}